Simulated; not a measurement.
{"formula": "Ca2Ni4ZnSb3", "space_group": "P-4m2", "property": "plasma frequency and Fermi velocity", "method": {"name": "r²SCAN", "program": "The DFT code and BoltzTraP2 26.3.1", "known_error": "In our tests on 28 metals, its plasma frequencies missed the measured ones by 13% in the median and were mostly too high, most of all in the magnets Fe and FeSn, at 1.7 and 2.6 times the measured."}, "notes": ["BoltzTraP2 interpolated the bands from 1771 irreducible k-points. The sums over the Fermi surface are at 300 K, without spin–orbit coupling. The plasma frequency is Drude's, unscreened. All electrons are taken to have one mean free path λ, which isn't calculated. Correlations that make electrons heavier are left out."], "values": {"plasma_frequency_eV": 4.06, "rms_fermi_velocity_1e5_m_per_s": 4.77, "resistivity_times_mean_free_path_1e-16_ohm_m2": 14.9, "lowest_plasma_frequency_eV": 3.26, "highest_plasma_frequency_eV": 4.41, "resistivity_times_mean_free_path_along_best_axis_1e-16_ohm_m2": 12.6, "resistivity_times_mean_free_path_along_worst_axis_1e-16_ohm_m2": 23.6}, "structure": {"cell": {"a": 4.292, "c": 10.102}, "sites": [["Ca", "2g", 0, 0.5, 0.2481], ["Ni", "1a", 0, 0, 0], ["Ni", "1b", 0.5, 0.5, 0], ["Ni", "2g", 0, 0.5, 0.6223], ["Zn", "1c", 0.5, 0.5, 0.5], ["Sb", "1d", 0, 0, 0.5], ["Sb", "2g", 0, 0.5, 0.867]], "relaxed_in": "r²SCAN", "starting_structure": "a calculated one from the Alexandria database"}, "ground_state": {"method": "r²SCAN", "program": "dft", "energy_above_hull_meV_per_atom": 17, "magnetic_order": "none"}, "notes_on_the_results": {"notes": ["The plasma frequency is 4.41 eV in the ab plane and 3.26 along c, with a root mean square of 4.06. On their own k-mesh, these sums have 0.52 states per eV and atom at the Fermi level.", "The resistivity times λ is 12.6 × 10⁻¹⁶ Ω m² in the ab plane and 23.6 along c, with a harmonic mean of 14.9."]}, "run_times": {"this_property": ["r²SCAN single point with band energies (10 atoms, 256 k-points, bands at 50 k-points): 36 s on 4 vCPUs (AMD EPYC).", "r²SCAN single point with band energies, 9 runs (10 atoms, 256 k-points): from 22 s (bands at 126 k-points) to 39 s (bands at 320 k-points) on 16 vCPUs (AMD EPYC), summing to 4.8 min.", "BoltzTraP2, band interpolation and Boltzmann transport, 5 runs (10 atoms, 7 bands): from 5 s (50 irreducible k-points) to 32 s (1,771 irreducible k-points) on 4 vCPUs (AMD EPYC), summing to 58 s.", "Together these used 83 vCPU-minutes."]}}